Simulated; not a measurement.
{"material": "HfO2 with Ba on 6.25% of the cation sites and compensating vacancies on 3.12% of the O sites, as a (001) film at +2% biaxial strain", "series": ["HfO2 with n Ba on cation sites and n anion vacancies, in a cell of 32 formula units, as a (001) film at +2% strain: the number n changes", "Fluorite oxides with 2 Ba on cation sites and 2 anion vacancies, in a cell of 32 formula units, as a (001) film at +2% strain: the host changes", "HfO2 with 2 X on cation sites and 2 anion vacancies, in a cell of 32 formula units, as a (001) film at +2% strain: the element X changes", "HfO2 with 2 Ba on cation sites and 2 anion vacancies, in a cell of 32 formula units, as a (001) film: the strain changes"], "method": "Plane-wave PAW DFT in our DFT code, with static nuclei, in a neutral periodic cell of 32 formula units, Hf30Ba2O62. Structures were searched with the learned potential PET-MAD, which also proposed the steps, and relaxed on r²SCAN+rVV10's forces at the k-point (¼, ¼, ¼). Values in r²SCAN, PBEsol and LDA are each relaxed again in that functional, on its own lattice, and HSE06's are single points on the r²SCAN+rVV10 structures. Energies, gaps and charges are taken on four k-points that include Γ, after a search for lower electronic states, which also tries spin in the main method, and in the others if the gap is narrow. A gap is between the last filled and the first empty level there, a defect's included. The smooth cutoff is centred at 570 eV, or 510 eV in HSE06. The film is a bulk cell with no surfaces, whose plane is held at this strain from the same composition's stress-free polar phase (positive is tensile). It can stretch and shear out of that plane. The polar phase's long axis is a, its polar and spacer layers alternate along b, and its polar axis is c. Space groups are those of the pure oxides. The starting state was tested for a plateau by relaxing its atoms further, towards 0.001 eV/Å, and then its cell if they moved, and any fall of over 0.5 meV per formula unit was kept. The reversed states and any minimum on a route weren't tested so. The cations are in one fixed quasi-random arrangement. Coordinations are Hoppe's effective ones, with their weighted bond lengths. The dopants' and vacancies' sites aren't searched again in the reversed state, so it can differ in energy. Uniform reversal is a climbing elastic band on which the rows of anions along c are held in step, as is the ions' net shift along a and b. The atoms are otherwise free. A barrier is its top over the starting state. That top wasn't tested for a second unstable direction, so a lower way may lie beside it. The polarisation is half the charge that a reversal moves along c, by Berry phases. Those phases, and the images' and the reversed state's energies, are at (¼, ¼, ¼). The steepest slope is the field along c at which the band's own path would run downhill throughout. Nothing is relaxed in a field, so it only estimates the intrinsic coercive field. Real films switch by nuclei and moving walls, at lower fields. The free path holds no atoms, and its barrier depends on the cell's size. It was searched with PET-MAD, on which its way between the saddles rests. The other methods have only the saddle that is highest in the main one.", "known_errors": ["The checks against measurements give mean differences, for r²SCAN+rVV10 unless another method is named. Our marks were set beforehand. A value's is in brackets, and changes between compositions or stresses have to be within 50% of their size, with 80% going the right way.", "The polarisation by the tetragonal route, against spontaneous ones inferred from Y-doped HfO2 films: 12% off on 3 values (mark 20%). This met our marks.", "That polarisation, against √3 times the remanent one of (111) HfO2 films with Ce, Y or Zr: 2.1 times as large on 5 values (mark 20%); the changes are 46% off; 2 of 2 go the right way. This missed our marks. A remanent value counts only the part of a film that is polar and switches.", "The steepest slope of a uniform reversal's energy against its polarisation, on the route where it's least, against the coercive fields along c of (111) HfO2 films with Ce, Y or Zr: 7.7 times as large on 5 values (mark 50%). This missed our marks. Films switch by nuclei and moving walls.", "Barriers have no measured values. Other dopants weren't checked, nor the effects of vacancies or strain.", "VASP's r²SCAN+rVV10 differs by 4% on 22 barriers (of 74 meV per formula unit on average).", "In undoped crystals, on 24 barriers (of 106 meV per formula unit on average), the differences from the RPA are 5% for r²SCAN+rVV10, 7% for r²SCAN, 5% for PBEsol, 9% for LDA and 12% for HSE06.", "The free path is searched twice, the second time harder, and the lower sound one is kept. ", "Our DFT code warns that the Berry phases' mesh is coarse, but 2×2×4 k-points changed 15 polarisations by 0.3% at most.", "Another quasi-random arrangement of the dopants changed 48 uniform barriers by 11% on average, and 37 meV per formula unit at most."], "starting_state": {"r²SCAN+rVV10": {"a_b_c_A": [5.384, 5.114, 5.047], "volume_per_cation_site_A3": 34.74, "by_element": {"Ba": {"coordination": 6.9, "bond_A": 2.621, "bader_charge_e": 1.54}, "Hf": {"coordination": 6.4, "bond_A": 2.133, "bader_charge_e": 2.72}, "O": {"coordination": 3.2, "bond_A": 2.135, "bader_charge_e": -1.37}}, "mean_anion_shifts_from_fluorite_A": {"tetragonal_along_a": 0.377, "polar_along_c": 0.266, "antipolar_along_c": 0.277}, "mean_stress_in_the_plane_GPa": 7.3}, "gap_eV": {"r²SCAN+rVV10": 4.27, "HSE06": 5.34}}, "uniform_reversal": {"by the tetragonal structure": {"motion": "The threefold oxygens go back through their fluorite sites, and the same layers end polar.", "no_band_to_a_reversed_state": "In r²SCAN+rVV10 the reversed state relaxed to a structure nearer to the tetragonal phase. It ended 0.42 Å rms from the pure tetragonal phase, with 6 atoms over 0.7 Å from its sites, and 20% of the way to the monoclinic phase."}, "with the layers changing roles": {"motion": "The spacer layers turn polar as the polar ones turn into spacers. Halfway is the Pbcn structure, or the tetragonal one where the antipolar shift vanishes.", "no_band_to_a_reversed_state": "In r²SCAN+rVV10 the reversed state relaxed to a structure nearer to the monoclinic phase. It ended 0.25 Å rms from the pure monoclinic phase, with 0 atoms over 0.7 Å from its sites, and 31% of the way to the Pbcn phase."}, "across the cation planes": {"motion": "The threefold oxygens go on through a plane of cations, by the Pbcm structure. That moves charge the opposite way to the other two routes.", "barrier_meV_per_formula_unit": {"r²SCAN+rVV10": 145.2, "r²SCAN": 160.2, "PBEsol": 142.9, "LDA": 135.3, "HSE06": 170.9}, "polarisation_uC_per_cm2": {"r²SCAN+rVV10": 65.1, "r²SCAN": 68.3, "PBEsol": 65.4, "LDA": 63.2}, "steepest_slope_as_a_field_there_and_back_MV_per_cm": {"r²SCAN+rVV10": [17.2, 17.2], "r²SCAN": [18.2, 18.2], "PBEsol": [17.3, 17.3], "LDA": [17.4, 17.4]}, "reversed_state's_energy_meV_per_formula_unit": {"r²SCAN+rVV10": 0.0, "r²SCAN": 0.0, "PBEsol": 0.0, "LDA": 0.0}, "r²SCAN+rVV10": {"anions'_mean_travel_against_the_cations_A": 0.69, "effective_charge_of_an_anion_over_that_travel_e": -2.11, "images": {"charge_switched_uC_per_cm2": [0.0, 6.6, 16.3, 29.6, 46.1, 65.0, 83.6, 99.9, 113.0, 123.1, 130.1], "energy_meV_per_formula_unit": [0.0, 6.3, 34.0, 83.2, 128.8, 145.2, 129.5, 85.6, 37.2, 7.4, 0.0], "largest_force_left_eV_per_A": 0.03}}, "top": {"r²SCAN+rVV10": {"a_b_c_A": [5.384, 5.114, 4.932], "volume_per_cation_site_A3": 33.94, "by_element": {"Ba": {"coordination": 7.4, "bond_A": 2.649, "bader_charge_e": 1.53}, "Hf": {"coordination": 6.3, "bond_A": 2.137, "bader_charge_e": 2.71}, "O": {"coordination": 3.1, "bond_A": 2.132, "bader_charge_e": -1.36}}, "mean_anion_shifts_from_fluorite_A": {"tetragonal_along_a": 0.342, "polar_along_c": 0.596, "antipolar_along_c": 0.596}, "mean_stress_in_the_plane_GPa": 8.2}, "gap_eV": {"r²SCAN+rVV10": 3.92, "HSE06": 5.01}}}}, "lowest_free_path_found": {"search": "PET-MAD relaxed 2 paths, towards 1 reversed state. The one that was kept, by its r²SCAN+rVV10 top, began as the route across the cation planes, taken by single rows of oxygen. It has 8 high summits in PET-MAD, of which r²SCAN+rVV10 refined 1.", "barrier_meV_per_formula_unit": {"r²SCAN+rVV10": 31.6, "r²SCAN": 24.1, "PBEsol": 25.1, "LDA": 35.0, "HSE06": 22.7}, "PET-MAD": {"deepest_well_on_the_way_under_both_polar_states_meV_per_formula_unit": 27}, "r²SCAN+rVV10": {"barrier_eV_per_cell": 1.01, "barrier_over_the_lowest_uniform_one": 0.22, "rows_of_oxygen_at_the_top": {"under a fifth of the way": 4, "on their way": 4, "over four fifths of the way": 0}}, "top": {"r²SCAN+rVV10": {"a_b_c_A": [5.384, 5.114, 5.127], "angles_deg": [85.2, 90.1, 90.0], "volume_per_cation_site_A3": 35.16, "by_element": {"Ba": {"coordination": 7.3, "bond_A": 2.674, "bader_charge_e": 1.56}, "Hf": {"coordination": 6.3, "bond_A": 2.127, "bader_charge_e": 2.72}, "O": {"coordination": 3.1, "bond_A": 2.127, "bader_charge_e": -1.36}}, "mean_anion_shifts_from_fluorite_A": {"tetragonal_along_a": 0.375, "polar_along_c": 0.433, "antipolar_along_c": 0.483}, "mean_stress_in_the_plane_GPa": 5.9}, "gap_eV": {"r²SCAN+rVV10": 4.77, "HSE06": 5.9}}}, "changes": {"from": "HfO2 with Ba on 6.25% of the cation sites and compensating vacancies on 3.12% of the O sites, as a (001) film at 0% biaxial strain", "the barrier to uniform reversal across the cation planes, in meV per formula unit": {"r²SCAN+rVV10": 3.8, "r²SCAN": 10.1, "PBEsol": 2.9, "LDA": -4.1, "HSE06": 10.1, "methods_agree_on_the_sign": "no"}, "the barrier on the lowest free path found, in meV per formula unit": {"r²SCAN+rVV10": 6.2, "r²SCAN": -6.5, "PBEsol": -1.3, "LDA": 10.4, "HSE06": -9.0, "methods_agree_on_the_sign": "no"}, "the polarisation that reverses across the cation planes, in μC/cm²": {"r²SCAN+rVV10": 4.0, "r²SCAN": 5.4, "PBEsol": 3.8, "LDA": 2.2, "methods_agree_on_the_sign": "yes"}}, "r²SCAN+rVV10_structure_at_the_top_across_the_cation_planes": {"cell_A": [[10.767, 0.0, 0.0], [0.0, 10.227, 0.0], [0.012, -0.006, 9.864]], "fractional_positions": {"Ba": "0.9950 0.9760 0.9821; 0.2547 0.4760 0.2228", "Hf": "0.0190 0.0040 0.4794; 0.9805 0.2450 0.2444; 0.9811 0.2423 0.7229; 0.0110 0.5250 0.9701; 0.0221 0.5026 0.4737; 0.9948 0.7376 0.2421; 0.9841 0.7347 0.7068; 0.2387 0.0250 0.2344; 0.2277 0.0025 0.7312; 0.2551 0.2378 0.9627; 0.2657 0.2347 0.4981; 0.2308 0.5040 0.7256; 0.2693 0.7451 0.9609; 0.2687 0.7423 0.4823; 0.5118 0.0178 0.9754; 0.5241 0.0065 0.4775; 0.4978 0.2425 0.2295; 0.4892 0.2314 0.7210; 0.5102 0.5197 0.9849; 0.5124 0.5161 0.4765; 0.4844 0.7484 0.2342; 0.4821 0.7500 0.7266; 0.7396 0.0197 0.2198; 0.7373 0.0160 0.7284; 0.7653 0.2484 0.9708; 0.7677 0.2502 0.4786; 0.7381 0.5178 0.2295; 0.7255 0.5064 0.7272; 0.7521 0.7425 0.9756; 0.7606 0.7315 0.4841", "O": "0.1399 0.1802 0.1139; 0.1310 0.1566 0.3586; 0.1211 0.1423 0.6040; 0.1239 0.1565 0.8433; 0.0327 0.4297 0.2563; 0.1917 0.4151 0.4904; 0.0512 0.4262 0.7113; 0.1838 0.4241 0.9449; 0.1099 0.6798 0.0912; 0.1258 0.6565 0.3617; 0.1287 0.6422 0.6009; 0.1188 0.6569 0.8464; 0.0659 0.9239 0.2597; 0.1985 0.9260 0.4938; 0.0580 0.9152 0.7145; 0.2170 0.9296 0.9486; 0.3778 0.1071 0.1031; 0.3744 0.1161 0.3512; 0.3815 0.0974 0.6011; 0.3790 0.1126 0.8502; 0.4292 0.3395 0.4347; 0.3116 0.3216 0.7103; 0.4167 0.3470 0.0336; 0.3876 0.6377 0.0955; 0.3913 0.6229 0.3597; 0.3745 0.5969 0.6042; 0.3724 0.5949 0.8522; 0.3181 0.8478 0.2440; 0.4466 0.8301 0.4973; 0.3030 0.8179 0.7249; 0.4495 0.8357 0.9442; 0.6241 0.1560 0.1027; 0.6290 0.1516 0.3530; 0.6265 0.1503 0.5987; 0.6183 0.1526 0.8534; 0.5583 0.4326 0.2271; 0.6857 0.4277 0.4906; 0.5517 0.4169 0.7264; 0.6839 0.4281 0.9676; 0.6257 0.6560 0.1023; 0.6315 0.6525 0.3516; 0.6232 0.6505 0.6062; 0.6207 0.6516 0.8520; 0.5659 0.9282 0.2369; 0.6979 0.9168 0.4785; 0.5639 0.9276 0.7146; 0.6916 0.9327 0.9777; 0.8623 0.1380 0.1096; 0.8773 0.0947 0.3527; 0.8754 0.0969 0.6008; 0.8584 0.1230 0.8452; 0.8002 0.3358 0.2613; 0.9469 0.3178 0.4800; 0.8031 0.3300 0.7073; 0.9317 0.3477 0.9605; 0.8720 0.6068 0.1019; 0.8707 0.6127 0.3548; 0.8682 0.5974 0.6039; 0.8753 0.6162 0.8538; 0.8332 0.8469 0.1709; 0.9382 0.8217 0.4949; 0.8206 0.8396 0.7704"}}, "run_times": ["tighter r²SCAN+rVV10 relaxations of the phases in our DFT code, 6 runs (94 atoms): 53 to 110 s each on 8 vCPUs (AMD EPYC, AMD EPYC 9755).", "one route's r²SCAN+rVV10 relaxations and elastic bands in our DFT code, with starts and steps from PET-MAD, 3 runs (94 atoms): 513 to 1,044 s each on 8 vCPUs (AMD EPYC 9755).", "a search for paths with PET-MAD, and its r²SCAN+rVV10 saddles in our DFT code, 2 runs (94 atoms): 532 to 895 s each on 16 vCPUs (AMD EPYC 9755, Intel Xeon 6975P-C).", "r²SCAN+rVV10 single points in our DFT code, with a search for lower electronic states and Bader charges (94 atoms): 2,230 s on 8 vCPUs (AMD EPYC 9755).", "the phases, bands and saddle relaxed again in r²SCAN, in our DFT code, with steps from PET-MAD (94 atoms): 936 s on 8 vCPUs (AMD EPYC 9755).", "tighter r²SCAN relaxations of the phases in our DFT code (94 atoms): 420 s on 8 vCPUs (AMD EPYC 9755).", "r²SCAN single points in our DFT code, with a search for lower electronic states (94 atoms): 834 s on 8 vCPUs (AMD EPYC 9755).", "the phases, bands and saddle relaxed again in PBEsol, in our DFT code, with steps from PET-MAD (94 atoms): 723 s on 8 vCPUs (AMD EPYC 9755).", "tighter PBEsol relaxations of the phases in our DFT code (94 atoms): 313 s on 8 vCPUs (AMD EPYC 9755).", "PBEsol single points in our DFT code, with a search for lower electronic states (94 atoms): 220 s on 8 vCPUs (AMD EPYC 9755).", "the phases, bands and saddle relaxed again in LDA, in our DFT code, with steps from PET-MAD (94 atoms): 902 s on 8 vCPUs (AMD EPYC 9755).", "tighter LDA relaxations of the phases in our DFT code (94 atoms): 269 s on 8 vCPUs (AMD EPYC 9755).", "LDA single points in our DFT code, with a search for lower electronic states (94 atoms): 250 s on 8 vCPUs (AMD EPYC 9755).", "HSE06 single points in our DFT code, with a search for lower electronic states (94 atoms): 64 s on one H100.", "r²SCAN+rVV10 single points in our DFT code, with a search for lower electronic states and Berry phases (94 atoms): 984 s on 8 vCPUs (AMD EPYC 9755).", "r²SCAN single points in our DFT code, with a search for lower electronic states and Berry phases (94 atoms): 777 s on 8 vCPUs (AMD EPYC 9755).", "PBEsol single points in our DFT code, with a search for lower electronic states and Berry phases (94 atoms): 205 s on 8 vCPUs (AMD EPYC 9755).", "LDA single points in our DFT code, with a search for lower electronic states and Berry phases (94 atoms): 198 s on 8 vCPUs (AMD EPYC 9755)."]}